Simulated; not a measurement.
{"series": "X–H → bare X + H in a nearby bond (X is the site's own atom), at the dangling bond that H104 leaves in a stack of HfO₂/SiO₂ on Si(001), and in stacks of the same bonding, by the channel's share of Ge", "what_changes": "the channel's share of Ge", "about": "These values are gathered from the members' own records, and the series may have further members that aren't given here. A pair of members is compared in the methods that have both. The methods disagree on it if two put it in opposite orders, each by more than any stated margin, and it's otherwise too close to tell if one is within that margin. Signs are counted likewise. A percentage is null where the mean size is within the margin. Agreement between methods doesn't show that they're right.", "quantities": [{"quantity": "the barrier from the start, in eV", "methods_and_checks": ["Plane-wave PAW DFT, with waves that fade out about a cutoff of 510 eV and end at 561, the one k-point (¼, ¼, ¼) and 0.01 eV of Gaussian smearing. A learned potential proposed each route, and r²SCAN and HSE06 each relaxed its ends and its elastic band, unless a member's note says otherwise. The other hybrids are single points on HSE06's path, and the other functionals on r²SCAN's. Each member has its own lowest route, so the partner atoms can differ, as well as what the series changes. A route has a start and an end. Each is this route's own local minimum, with the reactants or the products side by side, and their lowest form can lie well under it. Against 10 measured activation energies of H₂'s reaction with dangling bonds and of the H's loss, with zero-point terms, HSE06 was 0.35 eV off on average (16% of their size). That missed our marks, but beat predicting no change between like cases. The others' mean misses were: HISS 0.36 eV (17%), r²SCAN 0.39 eV (18%). At the Si and Ge of a channel, its barriers counted from H₂ in the gas were on average 0.33 eV too low (21%), and its energies to free an H atom 0.48 eV too high (18%). Some of the measured barriers count from H₂ dissolved in the oxide, which could move that first error by 0.1 eV (6%) either way. Those are all in Si, SiGe, SiC or SiO₂, and no other material's, passivant's or step's energy was checked."], "members": [{"member": "0%: a dangling bond on Si, backed by three Si, with Si", "note": "In r²SCAN another route's end, with the products placed otherwise, lies 0.36 eV under this one's, so the barrier from there is that much higher.", "HSE06": 2.53, "HISS": 2.8, "r²SCAN": 2.42, "RPBE": 2.29}, {"member": "25%: a dangling bond on Si, backed by two Si and one Ge, with Si₀.₇₅Ge₀.₂₅", "note": "In r²SCAN another route's end, with the products placed otherwise, lies 0.47 eV under this one's, so the barrier from there is that much higher.", "HSE06": 2.54, "HISS": 2.83, "r²SCAN": 2.44, "RPBE": 2.28}, {"member": "50%: a dangling bond on Si, backed by two Si and one Ge, with Si₀.₅Ge₀.₅", "note": "In r²SCAN another route's end, with the products placed otherwise, lies 0.54 eV under this one's, so the barrier from there is that much higher.", "HSE06": 2.53, "HISS": 2.81, "r²SCAN": 2.44, "RPBE": 2.29}], "agreement": {"margin": 0.05, "all methods": {"on_each_member's_sign": {"agree": 3, "disagree": 0}, "on_each_pair's_order": {"agree": 0, "disagree": 0, "too_close_to_tell": 3}}, "HISS against HSE06": {"on_each_member's_sign": {"agree": 3, "disagree": 0}, "on_each_pair's_order": {"agree": 0, "disagree": 0, "too_close_to_tell": 3}, "mean_difference": 0.28, "mean_absolute_difference_as_percent_of_the_mean_size": 11.1, "mean_absolute_difference_in_changes_between_members_as_percent_of_their_mean_size": null}, "r²SCAN against HSE06": {"on_each_member's_sign": {"agree": 3, "disagree": 0}, "on_each_pair's_order": {"agree": 0, "disagree": 0, "too_close_to_tell": 3}, "mean_difference": -0.1, "mean_absolute_difference_as_percent_of_the_mean_size": 3.9, "mean_absolute_difference_in_changes_between_members_as_percent_of_their_mean_size": null}, "RPBE against HSE06": {"on_each_member's_sign": {"agree": 3, "disagree": 0}, "on_each_pair's_order": {"agree": 0, "disagree": 0, "too_close_to_tell": 3}, "mean_difference": -0.247, "mean_absolute_difference_as_percent_of_the_mean_size": 9.7, "mean_absolute_difference_in_changes_between_members_as_percent_of_their_mean_size": null}}}, {"quantity": "the reverse barrier, in eV", "methods_and_checks": ["Plane-wave PAW DFT, with waves that fade out about a cutoff of 510 eV and end at 561, the one k-point (¼, ¼, ¼) and 0.01 eV of Gaussian smearing. A learned potential proposed each route, and r²SCAN and HSE06 each relaxed its ends and its elastic band, unless a member's note says otherwise. The other hybrids are single points on HSE06's path, and the other functionals on r²SCAN's. Each member has its own lowest route, so the partner atoms can differ, as well as what the series changes. A route has a start and an end. Each is this route's own local minimum, with the reactants or the products side by side, and their lowest form can lie well under it. Against 10 measured activation energies of H₂'s reaction with dangling bonds and of the H's loss, with zero-point terms, HSE06 was 0.35 eV off on average (16% of their size). That missed our marks, but beat predicting no change between like cases. The others' mean misses were: HISS 0.36 eV (17%), r²SCAN 0.39 eV (18%). At the Si and Ge of a channel, its barriers counted from H₂ in the gas were on average 0.33 eV too low (21%), and its energies to free an H atom 0.48 eV too high (18%). Some of the measured barriers count from H₂ dissolved in the oxide, which could move that first error by 0.1 eV (6%) either way. Those are all in Si, SiGe, SiC or SiO₂, and no other material's, passivant's or step's energy was checked."], "members": [{"member": "0%: a dangling bond on Si, backed by three Si, with Si", "note": "In r²SCAN another route's end, with the products placed otherwise, lies 0.36 eV under this one's, so the barrier from there is that much higher.", "HSE06": 0.7, "HISS": 0.81, "r²SCAN": 0.66, "RPBE": 0.53}, {"member": "25%: a dangling bond on Si, backed by two Si and one Ge, with Si₀.₇₅Ge₀.₂₅", "note": "In r²SCAN another route's end, with the products placed otherwise, lies 0.47 eV under this one's, so the barrier from there is that much higher.", "HSE06": 0.64, "HISS": 0.76, "r²SCAN": 0.61, "RPBE": 0.46}, {"member": "50%: a dangling bond on Si, backed by two Si and one Ge, with Si₀.₅Ge₀.₅", "note": "In r²SCAN another route's end, with the products placed otherwise, lies 0.54 eV under this one's, so the barrier from there is that much higher.", "HSE06": 0.67, "HISS": 0.78, "r²SCAN": 0.63, "RPBE": 0.49}], "agreement": {"margin": 0.05, "all methods": {"on_each_member's_sign": {"agree": 3, "disagree": 0}, "on_each_pair's_order": {"agree": 0, "disagree": 0, "too_close_to_tell": 3}}, "HISS against HSE06": {"on_each_member's_sign": {"agree": 3, "disagree": 0}, "on_each_pair's_order": {"agree": 0, "disagree": 0, "too_close_to_tell": 3}, "mean_difference": 0.113, "mean_absolute_difference_as_percent_of_the_mean_size": 16.9, "mean_absolute_difference_in_changes_between_members_as_percent_of_their_mean_size": null}, "r²SCAN against HSE06": {"on_each_member's_sign": {"agree": 3, "disagree": 0}, "on_each_pair's_order": {"agree": 0, "disagree": 0, "too_close_to_tell": 3}, "mean_difference": -0.0367, "mean_absolute_difference_as_percent_of_the_mean_size": 5.5, "mean_absolute_difference_in_changes_between_members_as_percent_of_their_mean_size": null}, "RPBE against HSE06": {"on_each_member's_sign": {"agree": 3, "disagree": 0}, "on_each_pair's_order": {"agree": 1, "disagree": 0, "too_close_to_tell": 2}, "mean_difference": -0.177, "mean_absolute_difference_as_percent_of_the_mean_size": 26.4, "mean_absolute_difference_in_changes_between_members_as_percent_of_their_mean_size": null}}}, {"quantity": "the reaction energy, in eV", "methods_and_checks": ["Plane-wave PAW DFT, with waves that fade out about a cutoff of 510 eV and end at 561, the one k-point (¼, ¼, ¼) and 0.01 eV of Gaussian smearing. A learned potential proposed each route, and r²SCAN and HSE06 each relaxed its ends and its elastic band, unless a member's note says otherwise. The other hybrids are single points on HSE06's path, and the other functionals on r²SCAN's. Each member has its own lowest route, so the partner atoms can differ, as well as what the series changes. A route has a start and an end. Each is this route's own local minimum, with the reactants or the products side by side, and their lowest form can lie well under it. Against 10 measured activation energies of H₂'s reaction with dangling bonds and of the H's loss, with zero-point terms, HSE06 was 0.35 eV off on average (16% of their size). That missed our marks, but beat predicting no change between like cases. The others' mean misses were: HISS 0.36 eV (17%), r²SCAN 0.39 eV (18%). At the Si and Ge of a channel, its barriers counted from H₂ in the gas were on average 0.33 eV too low (21%), and its energies to free an H atom 0.48 eV too high (18%). Some of the measured barriers count from H₂ dissolved in the oxide, which could move that first error by 0.1 eV (6%) either way. Those are all in Si, SiGe, SiC or SiO₂, and no other material's, passivant's or step's energy was checked."], "members": [{"member": "0%: a dangling bond on Si, backed by three Si, with Si", "note": "In r²SCAN another route's end, with the products placed otherwise, lies 0.36 eV under this one's, so the barrier from there is that much higher.", "HSE06": 1.83, "HISS": 1.98, "r²SCAN": 1.76, "RPBE": 1.76}, {"member": "25%: a dangling bond on Si, backed by two Si and one Ge, with Si₀.₇₅Ge₀.₂₅", "note": "In r²SCAN another route's end, with the products placed otherwise, lies 0.47 eV under this one's, so the barrier from there is that much higher.", "HSE06": 1.9, "HISS": 2.06, "r²SCAN": 1.84, "RPBE": 1.82}, {"member": "50%: a dangling bond on Si, backed by two Si and one Ge, with Si₀.₅Ge₀.₅", "note": "In r²SCAN another route's end, with the products placed otherwise, lies 0.54 eV under this one's, so the barrier from there is that much higher.", "HSE06": 1.87, "HISS": 2.03, "r²SCAN": 1.8, "RPBE": 1.8}], "agreement": {"margin": 0.05, "all methods": {"on_each_member's_sign": {"agree": 3, "disagree": 0}, "on_each_pair's_order": {"agree": 1, "disagree": 0, "too_close_to_tell": 2}}, "HISS against HSE06": {"on_each_member's_sign": {"agree": 3, "disagree": 0}, "on_each_pair's_order": {"agree": 1, "disagree": 0, "too_close_to_tell": 2}, "mean_difference": 0.157, "mean_absolute_difference_as_percent_of_the_mean_size": 8.4, "mean_absolute_difference_in_changes_between_members_as_percent_of_their_mean_size": null}, "r²SCAN against HSE06": {"on_each_member's_sign": {"agree": 3, "disagree": 0}, "on_each_pair's_order": {"agree": 1, "disagree": 0, "too_close_to_tell": 2}, "mean_difference": -0.0667, "mean_absolute_difference_as_percent_of_the_mean_size": 3.6, "mean_absolute_difference_in_changes_between_members_as_percent_of_their_mean_size": null}, "RPBE against HSE06": {"on_each_member's_sign": {"agree": 3, "disagree": 0}, "on_each_pair's_order": {"agree": 1, "disagree": 0, "too_close_to_tell": 2}, "mean_difference": -0.0733, "mean_absolute_difference_as_percent_of_the_mean_size": 3.9, "mean_absolute_difference_in_changes_between_members_as_percent_of_their_mean_size": null}}}, {"quantity": "the top's height over the separated reactants, with the site neutral, any molecule in the gas and any carrier at the band edge of the material that each member names, in eV", "methods_and_checks": ["Plane-wave PAW DFT, with waves that fade out about a cutoff of 510 eV and end at 561, the one k-point (¼, ¼, ¼) and 0.01 eV of Gaussian smearing. A learned potential proposed each route, and r²SCAN and HSE06 each relaxed its ends and its elastic band, unless a member's note says otherwise. The other hybrids are single points on HSE06's path, and the other functionals on r²SCAN's. Each member has its own lowest route, so the partner atoms can differ, as well as what the series changes. A route has a start and an end. Each is this route's own local minimum, with the reactants or the products side by side, and their lowest form can lie well under it. Against 10 measured activation energies of H₂'s reaction with dangling bonds and of the H's loss, with zero-point terms, HSE06 was 0.35 eV off on average (16% of their size). That missed our marks, but beat predicting no change between like cases. The others' mean misses were: HISS 0.36 eV (17%), r²SCAN 0.39 eV (18%). At the Si and Ge of a channel, its barriers counted from H₂ in the gas were on average 0.33 eV too low (21%), and its energies to free an H atom 0.48 eV too high (18%). Some of the measured barriers count from H₂ dissolved in the oxide, which could move that first error by 0.1 eV (6%) either way. Those are all in Si, SiGe, SiC or SiO₂, and no other material's, passivant's or step's energy was checked."], "members": [{"member": "0%: a dangling bond on Si, backed by three Si, with Si", "note": "In r²SCAN another route's end, with the products placed otherwise, lies 0.36 eV under this one's, so the barrier from there is that much higher.", "HSE06": 2.53, "HISS": 2.8, "r²SCAN": 2.42, "RPBE": 2.29}, {"member": "25%: a dangling bond on Si, backed by two Si and one Ge, with Si₀.₇₅Ge₀.₂₅", "note": "In r²SCAN another route's end, with the products placed otherwise, lies 0.47 eV under this one's, so the barrier from there is that much higher.", "HSE06": 2.54, "HISS": 2.83, "r²SCAN": 2.44, "RPBE": 2.28}, {"member": "50%: a dangling bond on Si, backed by two Si and one Ge, with Si₀.₅Ge₀.₅", "note": "In r²SCAN another route's end, with the products placed otherwise, lies 0.54 eV under this one's, so the barrier from there is that much higher.", "HSE06": 2.53, "HISS": 2.81, "r²SCAN": 2.44, "RPBE": 2.28}], "agreement": {"margin": 0.05, "all methods": {"on_each_member's_sign": {"agree": 3, "disagree": 0}, "on_each_pair's_order": {"agree": 0, "disagree": 0, "too_close_to_tell": 3}}, "HISS against HSE06": {"on_each_member's_sign": {"agree": 3, "disagree": 0}, "on_each_pair's_order": {"agree": 0, "disagree": 0, "too_close_to_tell": 3}, "mean_difference": 0.28, "mean_absolute_difference_as_percent_of_the_mean_size": 11.1, "mean_absolute_difference_in_changes_between_members_as_percent_of_their_mean_size": null}, "r²SCAN against HSE06": {"on_each_member's_sign": {"agree": 3, "disagree": 0}, "on_each_pair's_order": {"agree": 0, "disagree": 0, "too_close_to_tell": 3}, "mean_difference": -0.1, "mean_absolute_difference_as_percent_of_the_mean_size": 3.9, "mean_absolute_difference_in_changes_between_members_as_percent_of_their_mean_size": null}, "RPBE against HSE06": {"on_each_member's_sign": {"agree": 3, "disagree": 0}, "on_each_pair's_order": {"agree": 0, "disagree": 0, "too_close_to_tell": 3}, "mean_difference": -0.25, "mean_absolute_difference_as_percent_of_the_mean_size": 9.9, "mean_absolute_difference_in_changes_between_members_as_percent_of_their_mean_size": null}}}]}